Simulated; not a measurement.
{"title": "On β-Si₃N₄(0001) with 6.0 F and 6.0 NH per nm², one Si atom takes 1 CH₃ in exchange for the surface's halide", "sort": "ligand exchange", "process": "A model of a step in thermal atomic layer etching. Materials and reagents are varied systematically, so this pair needn't be a known or workable etch.", "surface": "β-Si₃N₄(0001) with 6.0 F and 6.0 NH per nm². The reacting atom is one of the top Si atoms, chosen for its bonds to F. It starts with 3 N and 1 F as neighbours, of which 1 F is terminal.", "notation": "Each energy is that of its equation's right side less the left, so it's negative where energy is released. What isn't in square brackets is a gas.", "series": [{"series": "On fluorides and fluorinated surfaces, a metal atom takes 1 CH₃ in exchange for the surface's halide", "what_changes": "the surface", "here": "β-Si₃N₄(0001) with 6.0 F and 6.0 NH per nm²"}, {"series": "On β-Si₃N₄(0001) with 6.0 F and 6.0 NH per nm², one Si atom takes 1 of an anionic ligand in exchange for the surface's halide", "what_changes": "the ligand", "here": "CH₃"}], "method": {"slab": "The slab was cut from the bulk crystal, with five atomic planes. Its lowest layers are held at the bulk's places, and their cut bonds are capped with H. Its top was annealed with the learned potential PET-MAD-S 1.6, and r²SCAN+rVV10 then chose among several forms. For this record DFT relaxed all but the 60 held atoms of the slab's 141 (Si₄₅N₆₀H₂₇F₉), in a periodic cell of 13.16 by 13.16 Å at 120° (1.50 nm²) that is 27.5 Å high.", "dft": "Plane-wave PAW DFT in our DFT code, with a cutoff of 570 eV (around which the plane waves fade out), the Γ point alone, Gaussian smearing of 0.02 eV and a dipole correction. Each gas is one molecule in a box, at the same cutoff. Structures were converged on r²SCAN+rVV10's own forces, to 0.03 eV/Å unless a doubt says otherwise, by our optimiser, in which a learned potential only chooses the next point. Each energy is then a single point with a search for lower electronic states, magnetic ones included. The values in HSE06-D3(BJ), rev-vdW-DF2, RPBE and ωB97M-V are such single points on r²SCAN+rVV10's structures, and not those methods' own minima or saddles. RPBE has no dispersion term, so can put a state that dispersion binds, as it does a large adsorbed molecule, far too high.", "search": "Each changed surface was searched with the potential PET-MAD-S 1.6, learned from r²SCAN without spin, with D3(BJ) added, in 144 relaxations from random starts, short hot dynamics, ligands placed anew and hops of anions. Only forms in which every ligand is whole and bonded to the reacting atom, and no other metal atom has moved by over 1.6 Å, were counted. Molecules' shapes and spins were searched with the learned potential OrbMol-v2. DFT relaxed the lowest one or few of each, and its own lowest is given. A lower form may exist."}, "known_errors": ["This sort missed our check against the temperatures at which chlorosilanes and TiCl₄ begin to etch fluoride powders, which tests only an order. Over 17 cases, the energy of an atom's whole removal from one flat face in r²SCAN+rVV10 put 28 of 38 like pairs (74%) in the measured order, where the mark was 75% and chance gives 50%. Those cases rest on seven slabs, and no other ligand or sort of surface was tested.", "A search with twice the effort and another seed led DFT to a form of one of the changed surfaces over 0.1 eV lower in 11 of 46 repeated cases (by up to 1.33 eV). Those repeats were made without any deeper search. On halides, slabs with 1.5 to 2.1 times the atoms changed 12 cases' energies by 0.076 eV on average (2.1% of their mean size), and by at most 0.22. VASP, on the same structures and where it found the same total moments, changed 26 cases' energies by 0.035 eV on average (1.3% of their mean size), and by at most 0.18. A finer k-mesh changed 24 cases' energies by 0.007 eV on average (0.2% of their mean size), and by at most 0.08.", "With two or more ligands on the atom, one search alone can miss a far lower form. ", "Molecules and crystals passed our check of the changes between like cases, against measured or tabulated enthalpies, which include the vibrations that these energies lack. r²SCAN+rVV10's mean errors, with their shares of the enthalpies' mean size, were 0.17 eV (5%) for 19 sublimations of halides, 0.10 eV (9%) for 13 gaseous dimers and adducts, 0.31 eV (33%) for 9 gas reactions that each exchange two to four F for Cl (half of it from InF₃ alone) and 0.33 eV (35%) for 4 reactions that form gaseous acetylacetonates. In the first two groups its values mostly lie above the enthalpies. On r²SCAN+rVV10's structures the four shares were 4, 8, 50 and 52% in HSE06-D3(BJ); 11, 10, 39 and 46% in rev-vdW-DF2; 43, 42, 41 and 53% in RPBE; 4, 5, 35 and 24% in ωB97M-V.", "Energies are electronic ones, extrapolated to no smearing, with no zero-point, thermal or entropy terms and no spin–orbit coupling. They hold for this slab and coverage, and the slab's size wasn't varied for this case.", "These are differences between minima. No barrier was calculated, nor any decomposition of the ligands, and each gas is the one written molecule, though some would condense or form larger ones."], "values": [{"quantity": "energy to take up the last ligand from its acid", "definition": "[the starting surface] + CH₄ → [the surface with 1 CH₃ on its Si atom and 1 F fewer] + HF", "eV": {"r²SCAN+rVV10": 1.79, "HSE06-D3(BJ)": 1.59, "rev-vdW-DF2": 1.64, "RPBE": 1.78, "ωB97M-V": 1.69}, "agreement": "The 4 methods with dispersion agree on the sign, and span 0.20 eV, or 11% of r²SCAN+rVV10's value. RPBE, without dispersion, has the same sign as r²SCAN+rVV10."}, {"quantity": "energy to take up the last ligand from another reagent", "definition": "[the starting surface] + Al(CH₃)₃ → [the surface with 1 CH₃ on its Si atom and 1 F fewer] + AlF(CH₃)₂", "eV": {"r²SCAN+rVV10": -0.38, "HSE06-D3(BJ)": -0.45, "rev-vdW-DF2": -0.46, "RPBE": -0.28, "ωB97M-V": -0.43}, "agreement": "The 4 methods with dispersion agree on the sign, and span 0.08 eV, or 21% of r²SCAN+rVV10's value. RPBE, without dispersion, has the same sign as r²SCAN+rVV10."}], "states": {"about": "All of these are r²SCAN+rVV10's, unless a key names another method. An atom's number is its place in the cell, and a bonded neighbour is any atom within about 1.3 times the sum of the covalent radii. A slab's gap and edges are those of the whole thin slab at its k-points, surface states and underside included, so they aren't the material's own. The dipole is the whole cell's, and is positive where its positive end is on top. Numbers differ from state to state. Positions are those of the reacting atom, its ligands and their bonded neighbours, or of the atoms around a vacancy, with the vacuum along +z.", "each": [{"state": "the starting surface", "formula": "Si₄₅N₆₀H₂₇F₉", "bonded_neighbours_Å": {"Si85": "F133 1.59, N99 1.69, N94 1.71, N79 1.72"}, "bonds_that_tie_it_to_the_surface_Å": {"Si85": [1.69, 1.71, 1.72]}, "bader_charges_e": {"Si85": 3.27}, "gap_eV": {"r²SCAN+rVV10": 4.66, "HSE06-D3(BJ)": 5.05}, "band_edges_from_the_vacuum_eV": {"r²SCAN+rVV10": {"highest_filled": -6.26, "lowest_empty": -1.6}, "HSE06-D3(BJ)": {"highest_filled": -6.92, "lowest_empty": -1.87}}, "dipole_e_Å": -0.94, "positions_Å": "N79 2.00 1.40 11.54; Si85 1.55 2.22 12.98; N94 2.19 3.80 13.13; N99 -0.14 2.35 12.94; F133 2.05 1.40 14.25"}, {"state": "the surface with 1 CH₃ on its Si atom and 1 F fewer", "formula": "Si₄₅CH₃₀N₆₀F₈", "other_starts_relaxed_by_dft_lie_higher_by_eV": [0.16], "bonded_neighbours_Å": {"Si85": "N99 1.71, N94 1.74, N79 1.75, C141 1.86"}, "bonds_that_tie_it_to_the_surface_Å": {"Si85": [1.71, 1.74, 1.75]}, "ligands'_bonds_to_metal_atoms_Å": ["CH₃: C141–Si85 1.86"], "rise_from_its_starting_place_Å": 0.07, "bader_charges_e": {"Si85": 3.15, "C141": -0.76, "sum over the ligands": -0.72}, "gap_eV": {"r²SCAN+rVV10": 4.65, "HSE06-D3(BJ)": 5.04}, "band_edges_from_the_vacuum_eV": {"r²SCAN+rVV10": {"highest_filled": -6.04, "lowest_empty": -1.38}, "HSE06-D3(BJ)": {"highest_filled": -6.69, "lowest_empty": -1.65}}, "dipole_e_Å": -0.76, "positions_Å": "N79 1.98 1.39 11.56; Si85 1.54 2.18 13.05; N94 2.20 3.79 13.11; N99 -0.16 2.38 12.94; C141 1.93 1.35 14.67; H142 2.96 1.02 14.78; H143 1.76 2.11 15.45; H144 1.27 0.51 14.87"}, {"state": "CH₄", "formula": "CH₄", "bonded_neighbours_Å": {"H1": "C2 1.09"}, "bader_charges_e": {"H1": -0.01, "C2": 0.02}}, {"state": "HF", "formula": "HF", "bonded_neighbours_Å": {"H1": "F2 0.92"}, "bader_charges_e": {"H1": 0.72, "F2": -0.72}}, {"state": "Al(CH₃)₃", "formula": "AlC₃H₉", "bonded_neighbours_Å": {"Al1": "C2 1.95, C10 1.95, C6 1.95"}, "bader_charges_e": {"Al1": 2.35, "C10": -0.75}}, {"state": "AlF(CH₃)₂", "formula": "AlC₂H₆F", "bonded_neighbours_Å": {"Al1": "F2 1.66, C3 1.94, C7 1.94"}, "bader_charges_e": {"Al1": 2.41, "F2": -0.89, "C7": -0.77}}]}, "notes_on_the_results": {"doubts": ["The crystal's own narrow channels run straight through the slab, to its held back. Its lowest empty level lies at its back."]}, "run_times": ["r²SCAN+rVV10 relaxation in our DFT code, with the learned potential PET-MAD choosing the steps, 3 runs (141 to 144 atoms): 73 to 91 s each on 16 vCPUs (AMD EPYC, Intel Xeon).", "r²SCAN+rVV10 single point in our DFT code, with a search for lower electronic states, 3 runs (141 to 144 atoms): 61 to 220 s each on 16 vCPUs (AMD EPYC, Intel Xeon).", "search for low forms with the learned potential PET-MAD and D3(BJ) (141 atoms): 2,377 s on 32 vCPUs (Intel Xeon).", "rev-vdW-DF2 single point in our DFT code, with a search for lower electronic states, 2 runs (141 to 144 atoms): 42 to 67 s each on 16 vCPUs (AMD EPYC).", "RPBE single point in our DFT code, with a search for lower electronic states, 2 runs (141 to 144 atoms): 34 to 44 s each on 16 vCPUs (AMD EPYC).", "HSE06-D3(BJ) single point in our DFT code, with a search for lower electronic states, 2 runs (141 to 144 atoms): 15 to 18 s each on one H200.", "ωB97M-V single point in our DFT code, with a search for lower electronic states, 2 runs (141 to 144 atoms): 27 to 32 s each on one H200.", "search for low forms with the learned potential PET-MAD and D3(BJ) (144 atoms): 2,230 s on 16 vCPUs (AMD EPYC).", "search for a molecule's low forms with the learned potential OrbMol-v2, 4 runs (2 to 13 atoms): 12 to 18 s each on 8 vCPUs (AMD EPYC).", "r²SCAN+rVV10 relaxation of a molecule in our DFT code, with the learned potential OrbMol-v2 choosing the steps, 4 runs (2 to 13 atoms): 12 to 28 s each on 16 vCPUs (AMD EPYC).", "r²SCAN+rVV10 single point of a molecule in our DFT code, with a search for lower electronic states, 4 runs (2 to 13 atoms): 32 to 50 s each on 8 vCPUs (AMD EPYC).", "rev-vdW-DF2 single point of a molecule in our DFT code, with a search for lower electronic states, 4 runs (2 to 13 atoms): 18 to 33 s each on 8 vCPUs (AMD EPYC).", "RPBE single point of a molecule in our DFT code, with a search for lower electronic states, 4 runs (2 to 13 atoms): 9 to 19 s each on 8 vCPUs (AMD EPYC).", "HSE06-D3(BJ) single point of a molecule in our DFT code, with a search for lower electronic states, 4 runs (2 to 13 atoms): 19 to 41 s each on 8 vCPUs (AMD EPYC).", "ωB97M-V single point of a molecule in our DFT code, with a search for lower electronic states, 2 runs (2 to 5 atoms): 66 to 72 s each on 8 vCPUs (AMD EPYC).", "a run of our DFT code that needed more memory, 2 runs (10 to 13 atoms): 31 to 49 s each on 8 vCPUs (AMD EPYC).", "ωB97M-V single point of a molecule in our DFT code, with a search for lower electronic states, 2 runs (10 to 13 atoms): 19 s each on one H200."]}